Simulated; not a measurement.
{"formula": "CaSc5Al3", "space_group": "P6_3/mcm", "property": "Bader charges", "method": {"name": "r²SCAN, with Bader's analysis of the density", "program": "our DFT code", "known_error": "In our tests on over 100 crystals, our DFT code's and VASP's mean charges of an element differed by 0.01 e in the median, and by about 0.3 e at most, in perchlorates, where our DFT code's match a calculation with all the electrons."}, "notes": ["A Bader charge is not an oxidation state: in a salt it's usually smaller, and in an alloy it also counts how the atoms share the space.", "Our own script averages the atoms' charges, and gives any maximum of the density on a bond between two like atoms of a non-metal or metalloid to those atoms.", "Electrons between the atoms, as in an electride, count as an atom's unless the density has a maximum there."], "caution": "The crystal's structure or ground state is in some doubt; see the notes after the results.", "structure": {"cell": {"a": 8.589, "c": 6.285}, "sites": [["Ca", "2b", 0, 0, 0], ["Sc", "4d", "1/3", "2/3", 0], ["Sc", "6g", 0.3337, 0, 0.25], ["Al", "6g", 0.6588, 0, 0.25]], "relaxed_in": "r²SCAN", "starting_structure": "a calculated one from the Alexandria database"}, "values": {"mean_charges_e": {"Ca": 1.15, "Sc": 1.21, "Al": -2.4}, "mean_basin_volumes_Å3": {"Ca": 14.6, "Sc": 14.6, "Al": 37.7}}, "ground_state": {"method": "r²SCAN", "program": "our DFT code", "energy_above_hull_meV_per_atom": 59, "magnetic_order": "ferromagnetic", "kind_of_order_is_decided_in_this_method": false}, "notes_on_the_results": {"notes": ["The remaining notes are on the crystal's structure and ground state.", "The magnetic order is undecided, since the lowest states are too close to rank with confidence. DFT often gives a metal weak moments that the real one lacks, so this one's may not be real."]}, "run_times": {"this_property": ["Our DFT code, r²SCAN single point with Bader charges (18 atoms, 288 k-points, spin-polarised): 47 s on 16 vCPUs (AMD EPYC)."]}}